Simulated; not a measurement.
{"material": "Fm-3m TiC(100) on P6/mmm ZrB₂(10-11)", "family": "joints between two conductors", "design": {"substrate": "ZrB2", "film": "TiC", "fit": 1}, "method": "One abrupt interface between two stoichiometric slabs in vacuum, at 0 K, with the film strained to the substrate. Indices are on the axes of each space group's standard setting. Each crystal was relaxed beforehand in r²SCAN+rVV10 in VASP. The learned potential PET-MAD ranked its faces and endings, and with D3 chose the arrangement, and but for magnetic metals and some other magnets set the film's thinning and inner displacements and each slab's far face, which DFT holds as they are. r²SCAN+rVV10 in our DFT code (PAW, 480 eV, dipole correction) relaxed up to 6 Å on each side of the interface, and the same atoms of each slab alone, for up to three pairs of endings. The values are those of the pair with the highest work of separation less the cost of its two cuts, which is the potential's less what the bare slabs gain in DFT.", "check_against_measurements": {"summary": "The works were compared with published values for 30 pairs. The 6 pairs of solid elements, whose values rest on estimated surface energies, were 0.27 J/m² off (root mean square), but the 24 of a metal on a carbide, nitride or boride, mostly measured as liquid drops and then raised by 28% (the median by which the solid metals' calculated surface energies exceed their liquids' measured surface tensions), were 1.3 J/m² too high on average, and their differences hardly beat predicting none (1.15 against 1.26 J/m²). The work functions of 41 faces, nearly all of elements, were 0.31 eV off, and 0.11 eV too low on average. Works between other compounds, and the distance, are unchecked. About a fifth of the library was added after this comparison: most of its magnets, ordered alloys and semimetals, every crystal of over 24 atoms, and those with Pr, Nd or a noble gas.", "properties": {"work of separation": {"bar": "missed, with an error in a change of 1.18 J/m², against a bar of 0.45 and 1.44 for predicting no change", "least_change_taken_as_resolved": "1.45 J/m²"}, "contact potential": {"bar": "missed, with an error in a change of 0.41 eV, against a bar of 0.30 and 0.82 for predicting no change", "least_change_taken_as_resolved": "0.45 eV"}}}, "warnings": ["Nothing tests how far the two crystals would react in time, or whether this interface could be grown. Other faces, endings or oxygen contents can give very different values."], "substrate": {"formula": "ZrB2", "space_group": "P6/mmm", "lattice_lengths_A": [3.165, 3.165, 3.547], "face": "(10-11)", "cells_in_the_ending": 1, "outer_planes_before_relaxing": "B, Zr at 0.4 Å, B at 0.7 Å, B at 2.2 Å", "on_the_relaxed_bare_face": "each element's outermost atom lies at a depth of 0.0 Å for B and 0.2 Å for Zr", "bare_work_function_eV": 4.17}, "film": {"formula": "TiC", "space_group": "Fm-3m", "lattice_lengths_A": [4.326, 4.326, 4.326], "face": "(100)", "cells_in_the_ending": 1, "outer_planes_before_relaxing": "TiC, TiC at 2.2 Å", "on_the_relaxed_bare_face": "each element's outermost atom lies at a depth of 0.0 Å for C and 0.1 Å for Ti", "note": "The lattice lengths are the unstrained crystal's, and the bare levels the strained film's.", "bare_work_function_eV": 4.57}, "fit": "3 cells of TiC(100) on 2 of ZrB₂(10-11), with [011] along [1-210], in 28.4 Å² and 72 atoms; the film is strained by +3.5% and −2.3% in the plane and −0.1% along its normal", "values": {"work_of_separation_J_per_m2": 2.89, "shortest_distance_across_A": 1.63, "contact_potential_eV": 0.4}, "standard_errors": {}, "definitions": {"work_of_separation_J_per_m2": "The energy to part the interface into two relaxed slabs, with the film still strained.", "shortest_distance_across_A": "The shortest distance between an atom of the substrate and one of the film.", "contact_potential_eV": "The film's work function less the substrate's, on the bare faces that join."}, "search": ["the learned potential PET-MAD, with D3's dispersion, relaxed 32 placings, and has a work of separation of 3.60 J/m² for this one", "ZrB₂ ends, before relaxing and in one cell of its face, in B, Zr at 0.4 Å, B at 0.7 Å, B at 2.2 Å", "TiC ends, before relaxing and in one cell of its face, in TiC, TiC at 2.2 Å"], "other_endings": [], "bonding": "shortest distance across 1.63 Å (C–B, the film's atom first); contacts within 1.17 times their covalent radii and 0.7 Å of both atoms' shortest: C–B 7.0 per nm² at 1.63–1.86 Å, C–Zr 3.5 per nm² at 2.34 Å, Ti–B 7.0 per nm² at 2.45–2.52 Å, Ti–Zr 7.0 per nm² at 2.69–2.89 Å", "structure": {"cell_A": [[3.165, 0.0, 0.0], [0.0, 8.965, 0.0], [0.0, 0.0, 38.4]], "symbols": "B Zr B B Zr B B Zr B B Zr B B Zr B B Zr B B Zr B B Zr B B Zr B B Zr B B Zr B B Zr B Ti C Ti C Ti C Ti C Ti C Ti C Ti C Ti C Ti C Ti C Ti C Ti C Ti C Ti C Ti C Ti C Ti C Ti C", "substrate_atoms": 36, "positions_from_the_learned_potential_A": [[0.0, 2.47, 7.17], [1.58, 0.57, 7.41], [1.58, 3.08, 7.64], [1.58, 4.23, 9.19], [3.16, 2.26, 9.59], [1.58, 0.31, 9.9], [1.58, 1.42, 11.37], [1.58, 3.95, 11.72], [0.0, 1.98, 12.08], [3.16, 3.09, 13.53], [1.57, 1.13, 13.88], [1.58, 3.64, 14.26], [3.15, 0.28, 15.66], [3.14, 2.79, 16.08], [1.54, 0.84, 16.39], [1.47, 1.94, 17.89], [3.13, 8.92, 18.1], [2.98, 2.36, 18.74], [1.58, 6.95, 7.17], [0.0, 5.05, 7.41], [0.0, 7.56, 7.64], [0.0, 8.71, 9.19], [1.58, 6.75, 9.59], [3.16, 4.79, 9.9], [0.0, 5.9, 11.37], [0.0, 8.43, 11.72], [1.58, 6.46, 12.08], [1.58, 7.58, 13.53], [0.01, 5.6, 13.88], [3.16, 8.13, 14.23], [1.6, 4.75, 15.7], [1.61, 7.27, 16.01], [0.04, 5.3, 16.43], [0.08, 6.44, 17.83], [1.68, 4.54, 18.23], [1.68, 7.04, 18.51], [2.07, 5.15, 31.13], [0.49, 6.65, 31.23], [0.49, 6.65, 29.05], [2.07, 5.15, 29.07], [2.07, 5.15, 26.91], [0.49, 6.64, 26.92], [0.47, 6.64, 24.76], [2.06, 5.16, 24.76], [2.02, 5.2, 22.62], [0.44, 6.68, 22.52], [0.29, 6.54, 20.34], [1.96, 5.07, 20.47], [2.07, 2.16, 31.13], [0.49, 3.66, 31.23], [0.49, 3.66, 29.05], [2.07, 2.16, 29.07], [2.07, 2.17, 26.91], [0.49, 3.66, 26.92], [0.49, 3.67, 24.78], [2.09, 2.16, 24.76], [2.14, 2.17, 22.66], [0.49, 3.66, 22.67], [0.46, 3.67, 20.68], [2.27, 2.15, 20.35], [2.07, 8.14, 31.13], [0.49, 0.67, 31.23], [0.49, 0.67, 29.05], [2.07, 8.14, 29.07], [2.07, 8.14, 26.91], [0.49, 0.67, 26.92], [0.51, 0.68, 24.77], [2.07, 8.14, 24.73], [2.06, 8.13, 22.66], [0.54, 0.65, 22.57], [0.69, 0.79, 20.56], [1.73, 8.08, 19.75]], "relaxed_positions_A": [[0.0, 2.47, 7.17], [1.58, 0.57, 7.41], [1.58, 3.08, 7.64], [1.58, 4.23, 9.19], [3.16, 2.26, 9.59], [1.58, 0.31, 9.9], [1.58, 1.42, 11.37], [1.58, 3.95, 11.72], [0.0, 1.98, 12.08], [3.16, 3.09, 13.53], [1.58, 1.14, 13.88], [1.59, 3.65, 14.26], [3.16, 0.29, 15.67], [3.15, 2.8, 16.1], [1.55, 0.86, 16.39], [1.49, 1.95, 17.9], [3.14, 8.95, 18.11], [3.04, 2.42, 18.71], [1.58, 6.95, 7.17], [0.0, 5.05, 7.41], [0.0, 7.56, 7.64], [0.0, 8.71, 9.19], [1.58, 6.75, 9.59], [3.16, 4.79, 9.9], [0.0, 5.9, 11.37], [0.0, 8.43, 11.72], [1.58, 6.46, 12.08], [1.58, 7.58, 13.53], [0.01, 5.61, 13.9], [3.16, 8.14, 14.23], [1.6, 4.76, 15.71], [1.61, 7.28, 16.03], [0.04, 5.32, 16.44], [0.08, 6.46, 17.87], [1.68, 4.56, 18.26], [1.69, 7.07, 18.55], [2.04, 5.17, 31.19], [0.46, 6.67, 31.29], [0.46, 6.67, 29.11], [2.04, 5.17, 29.12], [2.04, 5.18, 26.97], [0.46, 6.67, 26.97], [0.45, 6.66, 24.82], [2.03, 5.18, 24.81], [2.0, 5.21, 22.68], [0.42, 6.7, 22.58], [0.29, 6.57, 20.38], [1.93, 5.1, 20.52], [2.04, 2.19, 31.19], [0.46, 3.68, 31.29], [0.46, 3.68, 29.11], [2.04, 2.18, 29.12], [2.04, 2.19, 26.97], [0.46, 3.68, 26.97], [0.46, 3.69, 24.84], [2.06, 2.18, 24.81], [2.09, 2.18, 22.73], [0.45, 3.68, 22.71], [0.42, 3.71, 20.72], [2.25, 2.19, 20.38], [2.04, 8.16, 31.19], [0.46, 0.69, 31.29], [0.46, 0.69, 29.11], [2.04, 8.16, 29.12], [2.04, 8.16, 26.97], [0.46, 0.69, 26.97], [0.47, 0.69, 24.83], [2.04, 8.16, 24.78], [2.04, 8.15, 22.71], [0.51, 0.68, 22.62], [0.66, 0.82, 20.57], [1.75, 8.11, 19.81]], "largest_force_eV_per_A": 0.02}, "run_times": ["structure search with the learned potential PET-MAD and D3 (72 atoms): 64 s on 16 vCPUs (Intel Xeon).", "r²SCAN+rVV10 relaxation of a slab in our DFT code, 3 runs (36 to 72 atoms): 24 to 92 s each on 16 vCPUs (AMD EPYC, Intel Xeon).", "r²SCAN+rVV10 single point of a slab in our DFT code, 3 runs (36 to 72 atoms): 18 to 135 s each on 16 vCPUs (AMD EPYC, Intel Xeon)."]}